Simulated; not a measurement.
{"formula": "SrTiO3", "space_group": "Pm-3m", "property": "relaxed structure and ground state", "method": {"name": "PBE", "program": "dft", "in_general": "The crystal is relaxed with density functional theory in a plane-wave PAW code, using PBE, a GGA functional, with spin. DFT starts from a learned potential's guess (PET-MAD or PET-OMat) where that lies near the starting structure, and from the starting structure too where the guess goes far. A few collinear magnetic orders are tried wherever a moment survives, and the relaxation keeps the starting symmetry unless such an order lowers it. All this is at 0 K, for perfectly ordered crystals, without zero-point energy, spin–orbit coupling, a Hubbard U or long-range dispersion forces."}, "structure": {"cell": {"a": 3.936}, "sites": [["Sr", "1a", 0, 0, 0], ["Ti", "1b", 0.5, 0.5, 0.5], ["O", "3c", 0, 0.5, 0.5]], "relaxed_in": "PBE", "starting_structure": "a measured one from the Crystallography Open Database", "before_relaxation": {"space_group": "Pm-3m", "cell": {"a": 3.905}, "sites": [["Sr", "1a", 0, 0, 0], ["Ti", "1b", 0.5, 0.5, 0.5], ["O", "3c", 0, 0.5, 0.5]]}}, "values": {"volume_Å3_per_atom": 12.2, "density_g_per_cm3": 5.0, "formation_energy_eV_per_atom": -3.138, "band_gap_eV": 1.84, "least_direct_gap_eV": 2.2, "magnetic_order": "none"}, "measured": ["Measured at an unlisted temperature: a = 3.905 Å (Longo et al., Physical Chemistry Chemical Physics, 2010; COD 7212245). The relaxed volume is 2.4% larger."], "notes_on_the_results": {"notes": ["Relaxed SrTiO₃: space group Pm-3m, 5 atoms in the primitive cell, 12.20 Å³ per atom, 5.00 g/cm³", "Neighbours: Sr has 12 O at 2.78 Å [SrO₁₂ cuboctahedron]. Ti has 6 O at 1.97 Å [TiO₆ octahedron]. O has 2 Ti at 1.97 Å (180° apart) and 4 Sr at 2.78 Å. The shortest Sr–Ti distance is 3.41 Å, Sr–Sr 3.94 Å and Ti–Ti 3.94 Å.", "Formation energy: −3.138 eV per atom, from fcc Sr (space group Fm-3m), hcp Ti (space group P6_3/mmc) and O₂ molecules.", "Magnetism: no moments survive from a start with parallel spins.", "Band gap (PBE): 1.84 eV, indirect, from R to Γ. The least direct gap is 2.20 eV, at Γ."]}, "run_times": {"this_calculation": ["PBE single point, 2 runs (5 atoms): 3 s (686 k-points) and 4 s (128 k-points, spin-polarised) on 4 vCPUs (Intel Xeon).", "PBE relaxation (5 atoms, 128 k-points, 4 steps): 10 s on 4 vCPUs (Intel Xeon).", "PBE single point with band energies, 2 runs (5 atoms, 128 k-points): 2 s (bands at 4 k-points) and 5 s (bands at 44 k-points) on 4 vCPUs (Intel Xeon).", "Together these used 96 vCPU-seconds."]}}